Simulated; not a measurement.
{"material": "A free film of tetragonal (P4₂/nmc) ZrO2 with (112) faces, 3 layers of cations thick, at its crystal's own lattice, bare", "series": ["A free film of tetragonal (P4₂/nmc) ZrO2 with (112) faces, at its crystal's own lattice, bare. What changes is the thickness.", "A free film of a compound in the phase tetragonal (P4₂/nmc) with (112) faces, 3 layers of cations thick, at its crystal's own lattice, bare. What changes is the compound.", "A free film of ZrO2 with faces that come from the fluorite cube's {110}, 3 layers of cations thick, at its crystal's own lattice, bare. What changes is the phase and its face."], "method": "Plane-wave PAW DFT in VASP 6.6.1, with static nuclei and a 600 eV cutoff, on a neutral periodic film of Zr6O12 with 14 Å of vacuum and a dipole correction. It was cut from the crystal's r²SCAN+rVV10 structure (indexed on a cell of 3.595, 3.595 and 5.204 Å at 90.0°, 90.0° and 90.0°), with a face of 5.084 × 7.275 Å at 90.0°. Energies are on a 2×1 k-mesh that is shifted off Γ. Levels are on a 2×2 one with Γ, which can miss a band's edge, and so are HSE06's energies, as differences from r²SCAN+rVV10's. One-shot HSE06 is HSE06's energy and levels on r²SCAN+rVV10's orbitals, without self-consistency. There is no vibrational energy, substrate or electrode. The learned potential PET-MAD, with an electrostatic term of ours, relaxed 231 arrangements of a face on 1 cut between the layers of cations, with the inside held, and then 16 whole films. It also relaxed 13 starts made from the forms that like films take at another thickness or strain, in a smaller cell or in a like compound. With steps from PET-MAD, r²SCAN+rVV10 relaxed 5 structures, and this is the lowest that keeps the phase. The others ended -1.37, -1.37, -1.37 and -1.37 eV from it. No larger cell was searched, and no other phase unless this film or a like one fell into it. It was held to the symmetry that it was cut with. The other functionals' values are single points on that structure and on its crystal's. By our own marks, a film keeps its phase if at most a twentieth of its middle layers' bonds break, as few are new, and as vectors they lie within 0.3 Å of the crystal's on average, and keep 40% of the differences between their lengths. A bond that moves by over 1.2 Å counts as broken.", "known_errors": ["r²SCAN+rVV10's bare surface energies, as means over Wulff shapes, against 17 measured on oxides, nearly all by calorimetry on powders: 28% off on average (our mark is 25%), and 7 are too large in size; the changes between them are 79% off (mark 50%), and 37 of 49 go the right way. This missed our marks. The measurements disagree too: monoclinic ZrO2 has 3.45 J/m² by its heat of solution (Radha et al., 2009), and 1.93 by that of adsorbing water (Drazin and Castro, 2015).", "r²SCAN+rVV10's shifts of the outer atoms, against 18 from diffraction on TiO2, Al2O3, MgO and ZnO: 64% off on average (our mark is 40%), and 12 are too large in size; 16 of 18 have the right sign. This missed our marks.", "The crystals' ionisation energies in HSE06, one-shot or self-consistent, against 9 from photoemission on oxides and GaN: 7% off on average (our mark is 10%), and 3 are too large in size; the changes between them are 71% off (mark 50%), and 24 of 27 go the right way. This missed our marks.", "A search with twice the effort, from another seed, found a lower form, by over 0.02 J/m², in 0 of 40 bare films that keep their phase. The largest gain was 0.00 J/m², or 0% of their mean surface energy.", "The records give the forms so found, but a film with no such start may have missed as much.", "In PBEsol, Quantum ESPRESSO's energies for each area differ from VASP's by 1.1% on average, in 82 of our bare films.", "On average over the 319 of our bare ZrO2 films that had both, one-shot HSE06 differs from self-consistent HSE06 by 0.2% in the energy for each area, +0.05 eV (+0.6%) in the ionisation energy and +0.12 eV (+2.4%) in the gap."], "thickness_at_the_crystal's_density_nm": 0.55, "r²SCAN+rVV10_phase": "Of the 16 bonds that its middle has as cut, it has broken 0, and it has made 0 new. As vectors they lie 0.17 Å from the crystal's, and have 71% of the differences between their lengths. The coordination there is 4.7. So it keeps its phase, but only while its symmetry is held. Without its symmetry, the lowest film that was found lies 1.37 eV a cell (229 meV per cation) lower in r²SCAN+rVV10, at the same lattice. Of the 16 bonds that that one's middle has as cut, it has broken 2, and it has made 0 new. As vectors they lie 0.54 Å from the crystal's, and have 42% of the differences between their lengths. The coordination there is 5.8. So it has left its phase, as it was cut.", "energies": {"about": "The film's energy over that of its crystal, for the area of its two faces, so it's their mean.", "surface_energy_J_per_m2": {"r²SCAN+rVV10": 2.042, "r²SCAN": 1.813, "PBEsol": 1.707, "LDA": 1.963, "one-shot HSE06": 1.693, "HSE06": 1.694, "spread_as_percent_of_the_main_value": 17}, "the_compound's_usual_phase": "monoclinic (P2₁/c)", "the_film's_energy_over_that_phase's_crystal_meV_per_cation": {"r²SCAN+rVV10": 1631.9, "r²SCAN": 1474.4, "PBEsol": 1391.8, "LDA": 1565.0, "one-shot HSE06": 1399.6, "HSE06": 1398.5}, "its_own_crystal's_part_of_that_meV_per_cation": {"r²SCAN+rVV10": 60.9, "r²SCAN": 79.8, "PBEsol": 78.7, "LDA": 54.7, "one-shot HSE06": 96.6, "HSE06": 95.3}}, "r²SCAN+rVV10_stress": {"about": "The film's stress beyond its crystal's, as the mean of its two faces. It's positive where a face would shrink, and x is along the cell's first axis.", "surface_stress_N_per_m": {"xx": -3.01, "yy": 4.26, "xy": -0.02}}, "levels_eV": {"the_top's_vacuum_over_the_bottom's": {"r²SCAN+rVV10": 0.0, "r²SCAN": 0.0, "PBEsol": 0.0, "LDA": 0.0, "HSE06": 0.0}, "about_the_edges": "Against the vacuum beside each face. The film's own edges are its last filled and first empty levels, wherever in the film they lie. The crystal's edges are those of the bulk, placed by the mean potential at the middle layers' cations, so they leave out surface states and confinement.", "the_film's_own_edges": {"r²SCAN+rVV10": {"top": {"ionisation_energy": 5.93, "electron_affinity": 2.16}, "bottom": {"ionisation_energy": 5.93, "electron_affinity": 2.16}, "gap": 3.77}, "one-shot HSE06": {"top": {"ionisation_energy": 6.67, "electron_affinity": 1.71}, "bottom": {"ionisation_energy": 6.67, "electron_affinity": 1.71}, "gap": 4.96}, "HSE06": {"top": {"ionisation_energy": 6.61, "electron_affinity": 1.77}, "bottom": {"ionisation_energy": 6.61, "electron_affinity": 1.77}, "gap": 4.84}}, "the_crystal's_edges": {"r²SCAN+rVV10": {"top": {"ionisation_energy": 6.48, "electron_affinity": 1.89}, "bottom": {"ionisation_energy": 6.48, "electron_affinity": 1.89}, "gap": 4.58}, "one-shot HSE06": {"top": {"ionisation_energy": 7.21, "electron_affinity": 1.41}, "bottom": {"ionisation_energy": 7.21, "electron_affinity": 1.41}, "gap": 5.8}, "HSE06": {"top": {"ionisation_energy": 7.18, "electron_affinity": 1.47}, "bottom": {"ionisation_energy": 7.18, "electron_affinity": 1.47}, "gap": 5.7}}}, "r²SCAN+rVV10_structure": {"about": "Coordinations are Hoppe's effective ones, with their weighted bond lengths. An anion's charge is Bader's, with its hydrogens'. A face's anions are those down to 1.2 Å under its outer layer of cations.", "space_group_within_0.05_A": "P2/c", "its_cut_leaves_two_like_faces": true, "the_crystal": {"coordination": 6.7, "bond_A": 2.156, "bader_charge_e": 2.69, "anions": ["8 O on 4 cations at 2.23 Å, -1.34 e"]}, "layers_of_cations_from_the_top": {"coordination": [4.8, 4.7, 4.8], "bond_A": [2.058, 2.051, 2.058], "bader_charge_e": [2.59, 2.62, 2.59]}, "spacings_between_them_A": [1.703, 1.703], "their_changes_from_the_crystal's_percent": [-6.3, -6.3], "each_face's_anions_and_any_foreign_ones_inside": {"top": ["4 O on 2 cations at 2.02 Å, -1.28 e"], "bottom": ["4 O on 2 cations at 2.02 Å, -1.28 e"]}, "cell_A": [[5.084, 0.0, 0.0], [0.0, 7.275, 0.0], [0.0, 0.0, 18.4]], "fractional_positions": {"O": "0.3325 0.3332 0.6198; 0.6675 0.8332 0.6198; 0.8137 0.2688 0.5913; 0.1863 0.7688 0.5913; 0.2581 0.0761 0.5082; 0.7419 0.5761 0.5082; 0.7419 0.0290 0.4918; 0.2581 0.5290 0.4918; 0.1863 0.8362 0.4087; 0.8137 0.3362 0.4087; 0.6675 0.7719 0.3802; 0.3325 0.2719 0.3802", "Zr": "0.5322 0.0829 0.5925; 0.4678 0.5829 0.5925; 0.0119 0.3025 0.5000; 0.9881 0.8025 0.5000; 0.5322 0.5222 0.4075; 0.4678 0.0222 0.4075"}}, "run_times": ["a crystal's r²SCAN+rVV10 relaxation in VASP, with steps from PET-MAD, 10 runs (12 to 24 atoms): 274 to 1,537 s each on 16 vCPUs (AMD EPYC, Intel Xeon).", "a search of the faces with the learned potential PET-MAD, 2 runs (18 atoms): 103 to 216 s each on 16 vCPUs (AMD EPYC, Intel Xeon).", "a film's r²SCAN+rVV10 relaxation in VASP, with steps from PET-MAD, 5 runs (18 atoms): 257 to 1,482 s each on 8 vCPUs (AMD EPYC, Intel Xeon).", "relaxations with the learned potential PET-MAD, 2 runs (18 atoms): 48 to 52 s each on 8 vCPUs (AMD EPYC).", "a film's single points in VASP, in r²SCAN+rVV10, r²SCAN, PBEsol and the LDA, with Bader's charges by critic2 (18 atoms): 319 s on 8 vCPUs (AMD EPYC).", "a film's one-shot HSE06 single point in VASP, after one in r²SCAN+rVV10 (18 atoms): 153 s on 16 vCPUs (AMD EPYC).", "a film's HSE06 single point in VASP, after one in r²SCAN+rVV10 (18 atoms): 584 s on 16 vCPUs (Intel Xeon).", "a crystal's single points in VASP, in r²SCAN+rVV10, r²SCAN, PBEsol and the LDA, with Bader's charges by critic2 (12 atoms): 152 s on 8 vCPUs (Intel Xeon).", "a crystal's one-shot HSE06 single point in VASP, after one in r²SCAN+rVV10, 3 runs (12 atoms): 183 to 213 s each on 8 vCPUs (AMD EPYC).", "a crystal's HSE06 single point in VASP, after one in r²SCAN+rVV10, 3 runs (12 atoms): 835 to 1,148 s each on 32 vCPUs (AMD EPYC).", "a crystal's single points in VASP, in r²SCAN+rVV10, r²SCAN, PBEsol and the LDA, with Bader's charges by critic2, 2 runs (12 atoms): 155 to 179 s each on 16 vCPUs (AMD EPYC).", "a crystal's r²SCAN+rVV10 relaxation in VASP, with steps from PET-MAD, 2 runs (12 atoms): 330 to 446 s each on 8 vCPUs (Intel Xeon)."]}